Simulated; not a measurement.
{"series": "7.66 guests per nm² at the asymmetric 35.4° boundary (1 -4 1)/(-11 -4 5) (Σ27) of NiAl (CsCl type)", "what_changes": "the guest", "about": "These values are gathered from the members' own records, and the series may have further members that aren't given here. A pair of members is compared in the methods that have both. The methods disagree on it if two put it in opposite orders, each by more than any stated margin, and it's otherwise too close to tell if one is within that margin. Signs are counted likewise. A percentage is null where the mean size is within the margin. Agreement between methods doesn't show that they're right.", "quantities": [{"quantity": "the added specific resistance at 300 K, in fΩ m²", "methods_and_checks": ["Plane-wave DFT, of one flat boundary in a small repeat, which r²SCAN relaxed from learned potentials' proposals. Clean, it has about 0.7 fΩ m² in r²SCAN. A resistance is from the Landauer transmission, and leaves out the perfect crystals' ballistic one. We found no usable measurement of what a known amount of an impurity adds to a boundary's resistance. On elemental metals' clean boundaries this method missed its lab check, as in earlier studies, since real polycrystals resisted up to several times as much. These energies haven't been compared with measurements."], "members": [{"member": "Al in place of Ni", "note": "The added resistance includes any change of the host's own form, which wasn't told apart from the guests' effect. The disturbed atoms spread over 12 Å, which leaves on average only 4 Å of undisturbed crystal between one boundary and the next, so thicker grains may give other values.", "r²SCAN": 0.541, "PBEsol": 0.491, "LAK": 0.567}, {"member": "Ni in place of Al", "note": "The added resistance includes any change of the host's own form, which wasn't told apart from the guests' effect. The disturbed atoms spread over 13 Å, which leaves on average only 3 Å of undisturbed crystal between one boundary and the next, so thicker grains may give other values.", "r²SCAN": 0.245, "PBEsol": 0.239, "LAK": 0.26}], "agreement": {"margin": 0.01, "all methods": {"on_each_member's_sign": {"agree": 2, "disagree": 0}, "on_each_pair's_order": {"agree": 1, "disagree": 0}}, "PBEsol against r²SCAN": {"on_each_member's_sign": {"agree": 2, "disagree": 0}, "on_each_pair's_order": {"agree": 1, "disagree": 0}, "mean_difference": -0.028, "mean_absolute_difference_as_percent_of_the_mean_size": 7.1, "mean_absolute_difference_in_changes_between_members_as_percent_of_their_mean_size": 14.9}, "LAK against r²SCAN": {"on_each_member's_sign": {"agree": 2, "disagree": 0}, "on_each_pair's_order": {"agree": 1, "disagree": 0}, "mean_difference": 0.0205, "mean_absolute_difference_as_percent_of_the_mean_size": 5.2, "mean_absolute_difference_in_changes_between_members_as_percent_of_their_mean_size": 3.7}}}, {"quantity": "the segregation energy from the bulk, in eV for each guest, which favours the boundary if negative", "methods_and_checks": ["Plane-wave DFT, of one flat boundary in a small repeat, which r²SCAN relaxed from learned potentials' proposals. Clean, it has about 0.7 fΩ m² in r²SCAN. A resistance is from the Landauer transmission, and leaves out the perfect crystals' ballistic one. We found no usable measurement of what a known amount of an impurity adds to a boundary's resistance. On elemental metals' clean boundaries this method missed its lab check, as in earlier studies, since real polycrystals resisted up to several times as much. These energies haven't been compared with measurements."], "members": [{"member": "Al in place of Ni", "note": "The added resistance includes any change of the host's own form, which wasn't told apart from the guests' effect. The disturbed atoms spread over 12 Å, which leaves on average only 4 Å of undisturbed crystal between one boundary and the next, so thicker grains may give other values.", "r²SCAN": -1.17, "PBEsol": -1.18, "RPBE": -1.08}, {"member": "Ni in place of Al", "note": "The added resistance includes any change of the host's own form, which wasn't told apart from the guests' effect. The disturbed atoms spread over 13 Å, which leaves on average only 3 Å of undisturbed crystal between one boundary and the next, so thicker grains may give other values.", "r²SCAN": -0.39, "PBEsol": -0.37, "RPBE": -0.34}], "agreement": {"margin": 0.1, "all methods": {"on_each_member's_sign": {"agree": 2, "disagree": 0}, "on_each_pair's_order": {"agree": 1, "disagree": 0}}, "PBEsol against r²SCAN": {"on_each_member's_sign": {"agree": 2, "disagree": 0}, "on_each_pair's_order": {"agree": 1, "disagree": 0}, "mean_difference": 0.005, "mean_absolute_difference_as_percent_of_the_mean_size": 1.9, "mean_absolute_difference_in_changes_between_members_as_percent_of_their_mean_size": 3.8}, "RPBE against r²SCAN": {"on_each_member's_sign": {"agree": 2, "disagree": 0}, "on_each_pair's_order": {"agree": 1, "disagree": 0}, "mean_difference": 0.07, "mean_absolute_difference_as_percent_of_the_mean_size": 9.0, "mean_absolute_difference_in_changes_between_members_as_percent_of_their_mean_size": 5.1}}}]}